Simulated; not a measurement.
{"film": "CuAl2", "face": "θ-CuAl₂(101)", "precursor": "Cu(P(CH3)3)(acac)", "co_reactants": ["Al(N(CH3)2)3", "H2"], "abbreviations": {"Hacac": "acetylacetone (enol), C5H8O2", "acac": "acetylacetonate, C5H7O2"}, "about": "A calculated cycle of thermal atomic layer deposition (ALD), in growth on one face of the film itself, so it says nothing of nucleation on another material. Its values are calculated, and use a measurement only where they say so. The precursor and the process may never have been tried, and volatility wasn't calculated. * marks an adsorbed species, (g) a gas and (s) a solid. Formulas show which atoms are joined, and no multiple bonds.", "caveat": "In rev-vdW-DF2's tests of this slab with Cl, CO and an adatom, a finer k-mesh than the energies' moved an energy of adsorption by up to 0.03 eV (2.5%), a wider cell (where the site was the same) by 0.01 eV (1.1%), and more held layers by 0.11 eV (10.4%), where the percentages are of those energies' mean size. By rev-vdW-DF2's static energies this ending would take up more Al even at the film's Al-poor limit, so a lone fragment here binds to a face that would probably be partly covered. The film is taken to be this form of the crystal, though it may grow in another, or be amorphous.", "series": ["Thermal ALD on θ-CuAl₂(101) with Al(N(CH3)2)3 and then H2, in which the metal's precursor changes", "Thermal ALD on θ-CuAl₂(101) from Cu(P(CH3)3)(acac), in which the co-reactant changes", "Thermal ALD from Cu(P(CH3)3)(acac) and Al(N(CH3)2)3 and then H2, in which the film or its face changes"], "conditions": "Cu(P(CH3)3)(acac) at 10 Pa for 2 s, then Al(N(CH3)2)3 at 100 Pa for 10 s, then H2 at 100 Pa for 10 s, each followed by 5 s in vacuum. Single Al(N(CH3)2)3 units are in equilibrium with larger molecules, which are taken to land as such units with no barrier.", "method": {"slab": "The slab was cut from the crystal at rev-vdW-DF2's lattice (a = 6.044, c = 4.870 Å), and is 6.3 Å thick, with its lowest 42% of atoms held and Al and Cu outermost. In rev-vdW-DF2 its surface energy is 20% above that of the lowest face that was tried, (001), at chemical potentials midway between those of the film's equilibria with its two neighbouring solids.", "dft": "Plane-wave PAW DFT in our DFT code. Each adsorbed fragment and each step was calculated alone on a slab about 11 to 14 Å wide. Learned potentials proposed poses and paths, and rev-vdW-DF2 gave the structures and the adsorbates' harmonic vibrations. r²SCAN+rVV10, optB88-vdW and RPBE are single points on those. optB88-vdW is close kin to rev-vdW-DF2, so their agreement shows little. RPBE has no dispersion, and can leave a molecule unbound on those structures, which acts as a false barrier to its landing, so its kinetics means little for bulky precursors.", "network": "The steps were listed by rule: the loss of each ligand, the scissions of small fragments, chosen transfers of H and of ligands, and the ways to volatile products. A step outside that list may be faster. A metal complex or silane that any of our cycles doses is taken only in the pose in which it lands, even where a step makes it on the face. Some have a form that is lower by 0.2 to about 2 eV, so such a step can be far too slow. A larger ligand breaks down only by the one or two routes that a rough search with the learned potential PET-MAD found easiest, and takes H in one order. That choice matters: for one Ru precursor, adding other cycles' carbon fragments cut the growth 7 to 600 times, and the precursor's own deposition thousands of times. The co-reactant by itself runs on all this cycle's steps, which depend on the precursor's ligands, so its own deposit, and whether growth counts as self-limited, can differ greatly between cycles on one face.", "rates": "Harmonic transition-state theory, on the adsorbates' own modes less a saddle's lowest, with those under 50 cm⁻¹ raised to that, and ideal gases with their full entropy. There's no tunnelling, and equivalent paths count once. Diffusion and a molecule's landing in its adsorbed state are assumed to have no barrier. An atom joins or leaves a solid, with no barrier, as a bare adatom. On a flat face a lone one usually lies well above the solid, so the last ligand may leave more easily at a real step or island. A metal atom can also do so with one of the face's O, as at a kink, and in a further run with one halogen. Either can give etching, which may or may not be real. Where DFT's layers of a compound film's own elements, or of Al or Zn, gather into islands, atoms also pass straight between those and the solids, which can speed etching as well as growth, though a step's values are a lone adatom's. Other atoms first have to leave theirs.", "simulation": "Our own mean-field rate equations, with 15 sites a nm² and nothing fitted to measurements, ran from the clean face for up to 100 cycles. Residues can go on building up for thousands, so even a growth that isn't marked as still changing may later fall, or stop. By-products never return, one with a metal, Si or B but no C or H leaves no faster than its vapour pressure in that functional allows (where it isn't also a reactant, and the calculated solids and 100 Pa of O2 can make it up; RPBE's is often many powers of ten above the others', and can give false etching), and the face keeps its structure. In a cycle, residues stay on top and block the face, and a solid that their chemical potentials favour is only noted. The precursor was also run by itself, on the steps that all its cycles on this face share, and once more with its metal's carbides, nitrides, oxides and phosphides free to grow and one atomic layer of the film within reach. Any carbon of its own can also become graphite, with no barrier, in a third such run, and in no other. In those three its own O, and its N except on a nitride, are crowded as its other fragments are. No other solid has a surface of its own, so the model can miss the growth of an oxide that ends a real window. The cycles ended sooner only where they repeated exactly, or were very slow to integrate. Any others are marked as still changing if their deposit varied by over 5% plus 0.005 atoms a nm² in the last 30, unless they swing. A swing's mean can depend on the time steps. The metal and each calculated compound of the film's two elements can grow, with no barrier to nucleation or to mixing, though a bare metal atom reaches a compound only through its pure solid, and one atomic layer of the earlier film can react in each cycle, or in the whole of a reactant's run by itself. Many windows rest on that depth. Bare foreign adatoms that are under 1e-20 a site name no solid, unless the face also holds islands of them, or bare carbon chains.", "crowding": "A fragment's binding weakens as in DFT's layers of it, or of one with the same two or more atoms other than H, and steeply beyond the densest, which a small cell can make too sharp for a large ligand. Any other, and NH3, is raised by the layer's spreading pressure times its van der Waals footprint, and if it's volatile by at most its binding. Any attraction in DFT's layers is left out, unless single atoms gather into islands. A gas with a calculated vapour pressure counts as volatile above 1e-4 Pa, a sharp switch that can itself start or stop the growth. Only this cycle's own layers lend their curves, so another cycle on this face may crowd the same fragment differently. A molecule that may lie on top of the layer takes almost no room, so one that evaporates slowly can pile up past a layer. A metal complex's saddle is raised as its reactants are, and any other by the mean of its two sides. There are no hydrogen bonds between unlike species, so NH3 and H2O are hindered too much. In 5678 of our rev-vdW-DF2 calculations of a fragment or a saddle in a layer of another, made after this rule was chosen, the mean rise was 0.52 eV, and 0.80 eV by this rule, whose mean error was 0.50 eV (77% of the rises' mean size). 40% of those layers were of O, CO, Cl or F, and 75% on pure metals. A full layer can jam, since a step's products need their whole size in it, which can give a false lack of growth. Growth can be very sensitive to those sizes: making one residue 7% smaller cut one cycle's a hundredfold, and giving fragments that differ only in H their own sizes, in place of one, moved some onsets by over 200 K, in several functionals alike. The model also assumes that H crowds only H, that bare metal atoms crowd only each other, that a co-reactant's own O, N, halogen, Si, B, Al or Zn species crowd only each other (but for O beside a halide or oxide precursor), and that all the rest crowd each other. In DFT's layers those groups do crowd each other. The assumption stands in for a real layer's defects and for reactions on top of it, so the groups' amounts can add up to more than a real face holds. One further run has a single group. Where a layer was calculated in two cells, and its lone fragment binds more strongly in the wider one than in the narrower, that gain is left out, as is any smaller repulsion."}, "checks_against_measurements": ["This model missed our pass mark against published processes (70% of each outcome right, and temperatures within 50 K, better than guessing their median and 75% in order). So did an earlier version, whose cases guided its changes. It ran at its own doses, on flat faces, and is fitted to no case, but wasn't built blind to any. Growth counted, self-limited or not, at any temperature that the paper tried, unless one foreign solid stayed favoured. The figures are rev-vdW-DF2's. Its new cases are too few for a pass. Of 6 processes that grew the metal, it grew it in 3, but all of those are just old cases with one more dose. In 6 that grew an oxide or a nitride, it grew no metal, but nothing else either. For 7 precursors, its temperatures of decomposition were a mean 219 K from the published ones (42% of the absolute temperature; +162 K with its sign), or 120 K (23%; +40 K) if their carbon can become graphite, against 85 K for guessing their median. Many of the published ones are only upper bounds, and one is disputed. On the old cases, which are no test of the changes, it grew the metal in 19 of the 24 that did (RPBE in 4, and rev-vdW-DF2 in 2 if every adsorbate crowds every other), and wrongly in 3 of the 11 that didn't. It was off by 78 K (16%; +58 K) in 18 lowest reported temperatures of growth, against 47 K for guessing, and by 267 K (50%; +255 K) in 8 of decomposition, or 126 K (24%; +37 K) with graphite, against 86 K. Temperatures outside 50 to 650 °C count as those ends, and without graphite 9 of the 15 precursors didn't decompose below 650 °C. Most of the processes that grew the metal burn the ligands of Ru, Rh or Ir, and none confirms the model's growth from a chloride, or of a silicide or an aluminide.", "The model also missed our pass mark on published processes for Co, Cu, Ni, Pt, W and four nitrides, with no silicide or aluminide among them. They were listed beforehand, but the model was then changed after runs on closely related cycles, and a few weren't calculated. In rev-vdW-DF2 it grew the metal in 13 of 15 that did (7 if every adsorbate crowds every other, and 4 in RPBE), though two of those were only a Cu precursor's own decomposition. The count stayed at 13 until more of nitrogen's steps were added, which made it 14, but that came after these results had been seen, so the gain is no test. It grew the metal in just 2 of 12 more that had been set aside as poorer tests. It grew a conducting nitride in 2 of 10 that did, and only from 450 °C. Of 28 that gave an oxide, another nitride or nothing, it wrongly grew the conductor in 11 (4 with that crowding), and nothing in 14. With O₂ or O₃ as the only co-reactant, all 12 processes of Co, Cu, Ni and W really gave oxides, but it gave the metal in 7. It was off by a mean 122 K (23% of the absolute temperature; +89 K with its sign) in 11 lowest reported temperatures of growth, most of all on the nitrides, against 79 K for guessing their median. In 11 temperatures of decomposition, many only bounds and none on Cu or Ni, it was off by 264 K (51%; +264 K), or 135 K (26%; +84 K) with graphite, against 66 K. Those figures count as 650 °C the 2 that didn't grow below that, and the 7 that didn't decompose (1 with graphite).", "Against the tabulated enthalpies of 26 whole reactions of 12 precursors (halides, carbonyls and RuO₄), for each molecule of precursor, the mean absolute error was 1.57 eV (47% of the mean size) in rev-vdW-DF2, 1.59 (47%) in r²SCAN+rVV10, 1.94 (57%) in optB88-vdW and 1.76 (52%) in RPBE. Every one was too far uphill in every method, so the methods' spread doesn't show this error. VASP repeated three of them in all but RPBE, and was a further 0.05 to 0.36 eV uphill (2% to 13% of the error). In rev-vdW-DF2, 93 differences between them of over 0.3 eV (5.1 on average) were 15% off, and 95% had the right sign. So rev-vdW-DF2 missed our pass mark (0.5 eV and 15%). For 3 that burn two precursors' ligands, the mean absolute error was 5.53 eV (8.9% of the mean size) in rev-vdW-DF2, 4.46 (7.1%) in r²SCAN+rVV10, 5.67 (9.1%) in optB88-vdW and 4.88 (7.8%) in RPBE. So rev-vdW-DF2 missed our pass mark (the same).", "Against 15 barriers of small molecules on Ru, Rh, Ir and NiAl, derived from measurements (three are those of functionals that match molecular beams, one of them RPBE), the mean absolute error was 0.41 eV (46% of the mean size) in rev-vdW-DF2, 0.50 (55%) in r²SCAN+rVV10, 0.35 (39%) in optB88-vdW and 0.16 (18%) in RPBE. On average rev-vdW-DF2 put the 7 from the gas 0.56 eV (77%) too low, the 5 splittings on the surface 0.29 eV (31%) too low and the 3 recombinations 0.28 eV (22%) too high. In rev-vdW-DF2, 29 differences between them of over 0.2 eV (0.87 on average) were 58% off, and 86% had the right sign. So rev-vdW-DF2 missed our pass mark (0.2 eV and 25%, with differences under 50% off and 85% right in sign). RPBE met it. Trends between faces are barely tested. No measured case had a halogen, a precursor or a large ligand, or was on Mo or a silicide.", "Against 9 binding energies of H, O and small molecules on Ru, Rh and Ir, derived from measurements, the mean absolute error was 0.33 eV (29% of the mean size) in rev-vdW-DF2, 0.49 (43%) in r²SCAN+rVV10, 0.33 (29%) in optB88-vdW and 0.29 (25%) in RPBE. In rev-vdW-DF2, all of them were too strong. RPBE's error is mostly that of NH₃ and two alkanes, which it binds too weakly or not at all. In rev-vdW-DF2, 7 differences between them of over 0.2 eV (0.61 on average) were 25% off, and 100% had the right sign. So rev-vdW-DF2 missed our pass mark (0.2 eV and 25%, with differences under 50% off and 85% right in sign). Trends between faces are barely tested. No measured case had a halogen, a precursor or a large ligand, or was on Mo or a compound."], "this_network": {"fragments": 97, "steps": {"with a saddle": 144, "with no saddle on their lowest proposed path": 3, "with an estimated top": 2}, "layers": 22}, "how_steps_are_given": "Each functional's list is the reaction energy and the barrier (electronic, in eV), and log10 of the rate constant per second at 200, 300 and 400 °C. All are for the bare face, and count from reactants that lie apart, so crowding changes them. A rate is the constant times each reactant's coverage, and a landing's is for one site at its dose's pressure. The bonds and the prefactor are rev-vdW-DF2's, and the prefactor goes with the electronic barrier at 300 °C. The lists of fastest steps rank only scissions, chosen transfers and desorption, and not additions or most other reverse steps, which may be faster.", "cycle": {"simulation": "rev-vdW-DF2's at 400 °C", "outcome": "no growth of CuAl2, with solid Al2O3 favoured; the co-reactant by itself, from the clean face, goes on depositing its own metal", "route": "A closed route for one unit of film, which doesn't run at any useful rate. It's pieced together from the commonest steps in any of that simulation's cycles, with a preference for taking up a co-reactant and for ordinary by-products. On balance this route takes up no H2.", "net": {"reaction": "Cu(P(CH3)3)(acac)(g) + 3/2 [Al(N(CH3)2)3]2(g) → CuAl2(s) + Al(N(CH3)2)2(acac)(g) + P(CH3)3(g) + 7/2 HN(CH3)2(g) + 7/2 CH3NCH2(g)", "electronic energy, and free energy at 200, 300 and 400 °C with each gas at 1 bar, in eV": {"rev-vdW-DF2": [6.06, 0.35, -0.74, -1.82], "r²SCAN+rVV10": [6.63, 0.92, -0.17, -1.25], "optB88-vdW": [6.75, 1.04, -0.05, -1.13], "RPBE": [3.21, -2.5, -3.59, -4.67]}, "agreement": "The functionals agree on the sign at 300 °C, where they differ by up to 3.54 eV, or 311% of its mean size.", "by_other_methods": {"about": "Enthalpy at 298 K, partly from measurement. The gases and the solid's free atoms are in each method, in Gaussians, with rev-vdW-DF2's vibrations. The atoms condense by their elements' measured enthalpies of sublimation (CRC Handbook, 2000), and a compound forms from its elements in rev-vdW-DF2. It has no spin–orbit coupling, whose lowering of a heavy atom would put deposition further downhill. No rate or simulation uses it. Against the tabulated enthalpies of 12 reductions of gaseous halides and oxides by H₂, the mean absolute error was 0.46 eV (20% of the mean size) in ωB97M-V, 0.55 (23%) in ωB97M(2) and 0.35 (15%) in CCSD(T). So ωB97M-V missed our pass mark (0.5 eV and 15%). On the 26 reactions by which the slabs' methods were checked, the mean absolute error was 0.72 eV (21% of the mean size) in ωB97M-V, 0.85 (25%) in ωB97M(2) and 0.32 (9.4%) in CCSD(T). On the 3 that burn ligands, the mean absolute error was 1.68 eV (2.7% of the mean size) in ωB97M-V, 1.68 (2.7%) in ωB97M(2) and 0.32 (2.1%) in CCSD(T) (on the 1 that gave a value). No scored case had Rh or Ir.", "enthalpy_at_25_°C_eV": {"ωB97M-V": 6.56, "ωB97M(2)": 6.79}}}, "doses": [{"dose": "Cu(P(CH3)3)(acac)", "sum": "6/7 CuAl2(s) + Cu(P(CH3)3)(acac)(g) → 2/21 Cu9Al4(s) + 1/3 Cu3Al(s) + Al(acac)* + P(CH3)3(g)", "steps": [{"step": "Cu(P(CH3)3)(acac)(g) → Cu(P(CH3)3)(acac)*", "rev-vdW-DF2": [-2.69, 0.0, 3.7, 3.7, 3.6], "r²SCAN+rVV10": [-3.04, 0.0, 3.7, 3.7, 3.6], "optB88-vdW": [-2.86, 0.0, 3.7, 3.7, 3.6], "RPBE": [-0.89, 0.0, 3.7, 3.7, 3.6]}, {"step": "Cu(P(CH3)3)(acac)* → Cu(P(CH3)3)* + acac*", "note": "Its lowest proposed path had no saddle. Any further barrier is the height of a pose on that path over the lowest one.", "rev-vdW-DF2": [-1.12, 0.02, 11.8, 11.8, 11.8], "r²SCAN+rVV10": [-1.24, 0.0, 12.6, 12.5, 12.4], "optB88-vdW": [-1.04, 0.07, 11.3, 11.4, 11.5], "RPBE": [-1.22, 0.19, 10.0, 10.4, 10.6], "log10_prefactor": 12.0}, {"step": "Cu(P(CH3)3)* → Cu* + P(CH3)3*", "rev-vdW-DF2": [0.28, 0.69, 5.2, 6.5, 7.3], "r²SCAN+rVV10": [0.28, 0.74, 4.6, 6.0, 7.0], "optB88-vdW": [0.3, 0.7, 5.1, 6.4, 7.3], "RPBE": [0.29, 0.77, 4.3, 5.7, 6.7], "bonds_at_the_saddle": "Cu–P 2.63 Å", "log10_prefactor": 12.5}, {"step": "P(CH3)3* → P(CH3)3(g)", "rev-vdW-DF2": [1.22, 1.22, 4.3, 6.4, 7.8], "r²SCAN+rVV10": [1.46, 1.46, 1.7, 4.3, 6.0], "optB88-vdW": [1.22, 1.22, 4.4, 6.4, 7.8], "RPBE": [0.47, 0.47, 12.4, 13.0, 13.1], "log10_prefactor": 17.1}, {"step": "Cu* → Cu(s)", "reaction_energy_eV": {"rev-vdW-DF2": 0.0, "r²SCAN+rVV10": 0.02, "optB88-vdW": -0.02, "RPBE": 0.13}}, {"step": "9/14 CuAl2(s) → 1/14 Cu9Al4(s) + Al*", "times": "2/5", "reaction_energy_eV": {"rev-vdW-DF2": 0.14, "r²SCAN+rVV10": 0.04, "optB88-vdW": 0.16, "RPBE": 0.14}}, {"step": "Al* + acac* → Al(acac)*", "note": "Its top is the highest of several saddles.", "rev-vdW-DF2": [-0.12, 0.63, 6.3, 7.5, 8.3], "r²SCAN+rVV10": [-0.12, 0.85, 3.9, 5.5, 6.6], "optB88-vdW": [-0.15, 0.57, 7.0, 8.0, 8.7], "RPBE": [0.15, 0.74, 5.2, 6.5, 7.5], "bonds_at_the_saddle": "Al–O 2.24 Å", "log10_prefactor": 13.0}, {"step": "3 Cu(s) + Al* → Cu3Al(s)", "times": "1/3", "reaction_energy_eV": {"rev-vdW-DF2": -0.78, "r²SCAN+rVV10": -0.77, "optB88-vdW": -0.75, "RPBE": -0.78}}, {"step": "CuAl2(s) → CuAl(s) + Al*", "times": "3/5", "reaction_energy_eV": {"rev-vdW-DF2": 0.08, "r²SCAN+rVV10": -0.05, "optB88-vdW": 0.08, "RPBE": 0.08}}, {"step": "9/5 CuAl(s) → 1/5 Cu9Al4(s) + Al*", "times": "1/3", "reaction_energy_eV": {"rev-vdW-DF2": 0.27, "r²SCAN+rVV10": 0.21, "optB88-vdW": 0.3, "RPBE": 0.26}}]}, {"dose": "Al(N(CH3)2)3", "sum": "2/21 Cu9Al4(s) + 1/3 Cu3Al(s) + 3/2 [Al(N(CH3)2)3]2(g) + Al(acac)* → 13/7 CuAl2(s) + Al(N(CH3)2)2(acac)(g) + 7/2 HN(CH3)2(g) + 7/2 CH3NCH2(g)", "steps": [{"step": "[Al(N(CH3)2)3]2(g) → 2 Al(N(CH3)2)3*", "times": "3/2", "rev-vdW-DF2": [-2.9, 0.0, 4.7, 4.6, 4.3], "r²SCAN+rVV10": [-3.29, 0.0, 4.7, 4.6, 4.5], "optB88-vdW": [-2.97, 0.0, 4.7, 4.6, 4.5], "RPBE": [-0.58, 0.0, -1.5, -3.8, -5.4]}, {"step": "Al(N(CH3)2)3* → Al(N(CH3)2)2* + N(CH3)2*", "times": "3", "rev-vdW-DF2": [-0.05, 0.47, 8.3, 9.1, 9.7], "r²SCAN+rVV10": [-0.18, 0.5, 8.0, 8.9, 9.5], "optB88-vdW": [0.11, 0.47, 8.2, 9.1, 9.7], "RPBE": [0.03, 0.38, 9.2, 9.9, 10.4], "bonds_at_the_saddle": "Al–N 3.08 Å", "log10_prefactor": 13.3}, {"step": "Al(N(CH3)2)2* → Al(N(CH3)2)* + N(CH3)2*", "times": "3", "rev-vdW-DF2": [-0.12, 0.39, 9.3, 10.0, 10.5], "r²SCAN+rVV10": [-0.28, 0.49, 8.2, 9.1, 9.7], "optB88-vdW": [-0.08, 0.38, 9.4, 10.1, 10.5], "RPBE": [-0.19, 0.21, 11.3, 11.6, 11.9], "bonds_at_the_saddle": "Al–N 2.91 Å", "log10_prefactor": 13.4}, {"step": "Al(N(CH3)2)* → Al* + N(CH3)2*", "times": "3", "rev-vdW-DF2": [-0.01, 0.53, 7.9, 8.8, 9.5], "r²SCAN+rVV10": [-0.09, 0.71, 6.0, 7.2, 8.1], "optB88-vdW": [-0.01, 0.5, 8.2, 9.0, 9.7], "RPBE": [0.0, 0.44, 8.8, 9.5, 10.1], "bonds_at_the_saddle": "Al–N 2.95 Å", "log10_prefactor": 13.4}, {"step": "Al(acac)* + N(CH3)2* → Al(N(CH3)2)(acac)*", "rev-vdW-DF2": [-0.56, 0.39, 10.2, 11.0, 11.5], "r²SCAN+rVV10": [-0.45, 0.43, 9.8, 10.6, 11.2], "optB88-vdW": [-0.68, 0.33, 10.8, 11.5, 12.0], "RPBE": [-0.5, 0.0, 13.0, 13.1, 13.1], "bonds_at_the_saddle": "Al–N 3.20 Å", "log10_prefactor": 14.4}, {"step": "Al(N(CH3)2)(acac)* + N(CH3)2* → Al(N(CH3)2)2(acac)*", "rev-vdW-DF2": [0.37, 0.53, 7.9, 8.9, 9.7], "r²SCAN+rVV10": [0.38, 0.53, 7.9, 8.9, 9.7], "optB88-vdW": [0.38, 0.53, 7.9, 8.9, 9.7], "RPBE": [0.09, 0.12, 12.2, 12.5, 12.7], "bonds_at_the_saddle": "Al–N 2.83 Å", "log10_prefactor": 13.6}, {"step": "Al(N(CH3)2)2(acac)* → Al(N(CH3)2)2(acac)(g)", "rev-vdW-DF2": [2.15, 2.15, -1.7, 2.1, 4.7], "r²SCAN+rVV10": [2.56, 2.56, -6.1, -1.5, 1.6], "optB88-vdW": [2.26, 2.26, -2.9, 1.1, 3.9], "RPBE": [0.22, 0.22, 13.0, 13.1, 13.1], "log10_prefactor": 21.0}, {"step": "N(CH3)2* → CH3NCH2* + H*", "times": "7/2", "rev-vdW-DF2": [0.49, 1.55, -1.5, 1.1, 3.0], "r²SCAN+rVV10": [0.46, 1.64, -2.4, 0.3, 2.3], "optB88-vdW": [0.47, 1.54, -1.4, 1.2, 3.0], "RPBE": [0.62, 1.59, -1.9, 0.8, 2.7], "bonds_at_the_saddle": "C–H 1.85 Å", "log10_prefactor": 14.7}, {"step": "N(CH3)2* + H* → HN(CH3)2*", "times": "7/2", "rev-vdW-DF2": [0.21, 1.28, 0.8, 3.1, 4.8], "r²SCAN+rVV10": [0.32, 1.44, -1.0, 1.7, 3.5], "optB88-vdW": [0.25, 1.32, 0.4, 2.8, 4.4], "RPBE": [0.06, 1.17, 1.9, 4.0, 5.5], "bonds_at_the_saddle": "N–H 1.60 Å", "log10_prefactor": 14.4}, {"step": "HN(CH3)2* → HN(CH3)2(g)", "times": "7/2", "rev-vdW-DF2": [1.13, 1.13, 5.5, 7.3, 8.6], "r²SCAN+rVV10": [1.36, 1.36, 3.1, 5.4, 7.0], "optB88-vdW": [1.16, 1.16, 5.2, 7.1, 8.4], "RPBE": [0.45, 0.45, 12.7, 13.1, 13.1], "log10_prefactor": 17.3}, {"step": "CH3NCH2* → CH3NCH2(g)", "times": "7/2", "rev-vdW-DF2": [1.58, 1.58, 1.9, 4.7, 6.6], "r²SCAN+rVV10": [1.78, 1.78, -0.3, 2.9, 5.1], "optB88-vdW": [1.64, 1.64, 1.2, 4.1, 6.1], "RPBE": [0.69, 0.69, 11.4, 12.5, 13.1], "log10_prefactor": 18.6}, {"step": "1/14 Cu9Al4(s) + Al* → 9/14 CuAl2(s)", "times": "4/3", "reaction_energy_eV": {"rev-vdW-DF2": -0.14, "r²SCAN+rVV10": -0.04, "optB88-vdW": -0.16, "RPBE": -0.14}}, {"step": "1/2 Cu3Al(s) + Al* → 3/2 CuAl(s)", "times": "2/3", "reaction_energy_eV": {"rev-vdW-DF2": -0.31, "r²SCAN+rVV10": -0.26, "optB88-vdW": -0.34, "RPBE": -0.3}}, {"step": "CuAl(s) + Al* → CuAl2(s)", "reaction_energy_eV": {"rev-vdW-DF2": -0.08, "r²SCAN+rVV10": 0.05, "optB88-vdW": -0.08, "RPBE": -0.08}}]}]}, "competing_reactions": {"fastest_steps_of_each_reactant_and_ligand": {"Cu(P(CH3)3)(acac)*": [{"step": "Cu(P(CH3)3)(acac)* → Cu(P(CH3)3)* + acac*", "values": "as above"}, {"step": "Cu(P(CH3)3)(acac)* → Cu(acac)* + P(CH3)3*", "rev-vdW-DF2": [-0.62, 0.26, 10.1, 10.5, 10.9], "r²SCAN+rVV10": [-0.76, 0.35, 9.1, 9.8, 10.2], "optB88-vdW": [-0.53, 0.26, 10.1, 10.5, 10.9], "RPBE": [-0.69, 0.34, 9.2, 9.8, 10.3], "bonds_at_the_saddle": "Cu–P 2.89 Å", "log10_prefactor": 12.8}, {"step": "Cu(P(CH3)3)(acac)* → Cu(CH3C(O)CHC(CH2)O)(P(CH3)3)* + H*", "note": "Its top isn't a converged saddle, but is held where a learned potential's was.", "rev-vdW-DF2": [-0.18, 0.81, 5.4, 6.6, 7.5], "r²SCAN+rVV10": [-0.25, 0.72, 6.4, 7.4, 8.2], "optB88-vdW": [-0.14, 0.86, 4.9, 6.2, 7.1], "RPBE": [0.21, 1.07, 2.6, 4.3, 5.5], "log10_prefactor": 13.7}, {"step": "Cu(P(CH3)3)(acac)* → Cu(P(CH3)3)(acac)(g)", "rev-vdW-DF2": [2.69, 2.69, -9.1, -4.3, -0.9], "r²SCAN+rVV10": [3.04, 3.04, -12.9, -7.4, -3.6], "optB88-vdW": [2.86, 2.86, -10.9, -5.8, -2.2], "RPBE": [0.89, 0.89, 10.0, 11.5, 12.5], "log10_prefactor": 19.3}], "Al(N(CH3)2)3*": [{"step": "Al(N(CH3)2)3* → Al(N(CH3)2)2* + N(CH3)2*", "values": "as above"}, {"step": "Al(N(CH3)2)3* → Al(N(CH3)2)3(g)", "rev-vdW-DF2": [2.4, 2.4, -5.8, -1.6, 1.4], "r²SCAN+rVV10": [2.7, 2.7, -9.1, -4.2, -0.9], "optB88-vdW": [2.5, 2.5, -7.0, -2.5, 0.6], "RPBE": [0.72, 0.72, 12.1, 13.1, 13.1], "log10_prefactor": 19.5}], "H2*": [{"step": "H2* → H2(g)", "rev-vdW-DF2": [0.04, 0.04, 11.5, 11.4, 11.4], "r²SCAN+rVV10": [0.04, 0.04, 11.6, 11.5, 11.4], "optB88-vdW": [0.06, 0.06, 11.4, 11.3, 11.3], "RPBE": [-0.01, 0.0, 12.1, 11.9, 11.7], "log10_prefactor": 11.8}, {"step": "H2* → 2 H*", "rev-vdW-DF2": [-0.45, 0.68, 3.5, 4.6, 5.3], "r²SCAN+rVV10": [-0.78, 0.42, 6.2, 6.8, 7.3], "optB88-vdW": [-0.41, 0.79, 2.3, 3.6, 4.5], "RPBE": [-0.34, 0.83, 2.0, 3.3, 4.3], "bonds_at_the_saddle": "H–H 1.23 Å", "log10_prefactor": 10.6}], "acac*": [{"step": "acac* → CH3CCHC(CH3)O* + O*", "rev-vdW-DF2": [-0.79, 0.41, 7.7, 8.3, 8.8], "r²SCAN+rVV10": [-0.97, 0.46, 7.2, 7.9, 8.4], "optB88-vdW": [-0.95, 0.36, 8.2, 8.8, 9.1], "RPBE": [0.22, 1.1, 0.3, 2.3, 3.6], "bonds_at_the_saddle": "C–O 1.94 Å", "log10_prefactor": 12.0}, {"step": "acac* → CH3C(O)CHC(CH2)O* + H*", "rev-vdW-DF2": [0.11, 1.04, 2.7, 4.3, 5.5], "r²SCAN+rVV10": [0.02, 1.05, 2.6, 4.2, 5.4], "optB88-vdW": [0.16, 1.06, 2.5, 4.1, 5.3], "RPBE": [0.54, 1.29, 0.1, 2.1, 3.6], "bonds_at_the_saddle": "C–H 1.70 Å", "log10_prefactor": 13.5}], "P(CH3)3*": [{"step": "P(CH3)3* → P(CH3)3(g)", "values": "as above"}, {"step": "P(CH3)3* → P(CH3)2* + CH3*", "rev-vdW-DF2": [-0.06, -6.0, -2.7, -0.4], "r²SCAN+rVV10": [-0.16, 1.9, -7.0, -3.6, -1.1], "optB88-vdW": [-0.1, 1.81, -6.0, -2.7, -0.4], "RPBE": [-0.01, 2.01, -8.1, -4.5, -1.9], "bonds_at_the_saddle": "P–C 2.46 Å", "log10_prefactor": 13.2}], "N(CH3)2*": [{"step": "N(CH3)2* → CH3NCH2* + H*", "values": "as above"}]}, "the_precursor_alone": {"about": "One dose and purge of the precursor on the clean face at 400 °C, in rev-vdW-DF2's simulation.", "gases_given_off_less_taken_up_per_nm2": {"H2(g)": 5.2, "Cu(P(CH3)3)(acac)(g)": -4.3, "P(CH3)3(g)": 4.3, "CH3CCH(g)": 0.44, "C2H2(g)": 0.21, "CH3CHCHC(CH3)O(g)": 0.046, "C2H4(g)": 0.0058}, "left_on_each_nm2": {"O*": 5.0, "CHCC*": 3.0, "Cu*": 2.4, "CH3CCHCCH2*": 0.3}, "one_of_its_routes": "1/2 CuAl2(s) + Cu(P(CH3)3)(acac)(g) → Al(acac)* + 3/2 Cu* + P(CH3)3(g)", "steps": [{"step": "Cu(P(CH3)3)(acac)(g) → Cu(P(CH3)3)(acac)*", "values": "as above"}, {"step": "Cu(P(CH3)3)(acac)* → Cu(P(CH3)3)* + acac*", "values": "as above"}, {"step": "Cu(P(CH3)3)* → Cu* + P(CH3)3*", "values": "as above"}, {"step": "P(CH3)3* → P(CH3)3(g)", "values": "as above"}, {"step": "1/2 CuAl2(s) → 1/2 Cu(s) + Al*", "reaction_energy_eV": {"rev-vdW-DF2": 0.27, "r²SCAN+rVV10": 0.19, "optB88-vdW": 0.28, "RPBE": 0.27}}, {"step": "Al* + acac* → Al(acac)*", "values": "as above"}, {"step": "Cu(s) → Cu*", "times": "1/2", "reaction_energy_eV": {"rev-vdW-DF2": 0.0, "r²SCAN+rVV10": -0.02, "optB88-vdW": 0.02, "RPBE": -0.13}}]}, "by_thermodynamics": {"about": "Each reactant's most favourable overall reaction by itself or with the film, whatever its rate, among the calculated solids and this network's gases, by rev-vdW-DF2's free energy at 300 °C.", "Cu(P(CH3)3)(acac)": {"reaction": "14 CuAl2(s) + Cu(P(CH3)3)(acac)(g) → 2/3 Al2O3(s) + 8/3 Al4C3(s) + 15 CuAl(s) + AlP(s) + 8 H2(g)", "electronic energy, and free energy at 200, 300 and 400 °C with each gas at 1 bar, in eV": {"rev-vdW-DF2": [-9.52, -13.74, -14.25, -14.76], "r²SCAN+rVV10": [-11.2, -15.43, -15.93, -16.45], "optB88-vdW": [-11.58, -15.81, -16.31, -16.83], "RPBE": [-4.78, -9.0, -9.51, -10.02]}, "agreement": "The functionals agree on the sign at 300 °C, where they differ by up to 6.80 eV, or 49% of its mean size."}, "Al(N(CH3)2)3": {"reaction": "20 CuAl2(s) + [Al(N(CH3)2)3]2(g) → 4 Al4C3(s) + 20 CuAl(s) + 6 AlN(s) + 18 H2(g)", "electronic energy, and free energy at 200, 300 and 400 °C with each gas at 1 bar, in eV": {"rev-vdW-DF2": [-13.67, -25.61, -27.24, -28.9], "r²SCAN+rVV10": [-15.95, -27.9, -29.53, -31.19], "optB88-vdW": [-16.88, -28.82, -30.45, -32.11], "RPBE": [-7.73, -19.67, -21.3, -22.96]}, "agreement": "The functionals agree on the sign at 300 °C, where they differ by up to 9.15 eV, or 34% of its mean size."}, "H2": "none"}, "decomposition_in_the_gas": {"method": "Single points in Gaussian bases in our DFT code, on PBE0-D3(BJ) structures, for the single steps that a search with the learned potential OrbMol-v2 found likeliest. Saddles have transition-state theory's rates, and bonds that break without one a ceiling, from rejoining at every collision. The rates are for 10 Pa of the vapour in 100 Pa of N2, and are forward ones alone, so less is lost where the products rejoin. Surfaces, chains and routes of several steps aren't counted, and can be far faster. Against 5 measured rates of silanes' and aluminium alkyls' eliminations at high pressure, the rates were off by a mean factor of 18.1 in ωB97M-V, 19.8 in PBE0-D3(BJ) and 86.0 in r²SCAN-D4. As free-energy barriers, in ωB97M-V, 8 differences between them of over 0.2 eV (0.68 on average) were 29% off, and 100% had the right sign. So ωB97M-V missed our pass mark (tenfold, with differences under 50% off and 85% right in sign). No transition metal's rate was checked, nor the slowing at low pressure. These rates aren't in the simulation.", "Cu(P(CH3)3)(acac)": {"fastest_at_400_°C": "Cu(P(CH3)3)(acac) → Cu(acac) + P(CH3)3", "log10 of a ceiling on the calculated channels' forward rate per second at 200, 300 and 400 °C": {"ωB97M-V": [-0.7, 2.6, 4.8], "PBE0-D3(BJ)": [-2.0, 1.4, 3.9], "r²SCAN-D4": [-4.5, -0.6, 2.1], "ωB97M(2)": [-3.0, 0.6, 3.1], "CCSD(T)": [-1.6, 4.1]}}, "Al(N(CH3)2)3": {"fastest_at_400_°C": "Al(N(CH3)2)3 → AlH(N(CH3)2)2 + CH3NCH2", "doubts": ["These are the rates of the route through single Al(N(CH3)2)3 alone, and neither the vapour's rate nor a ceiling on it: at 300 °C it's mostly oligomers, which may decompose far faster by themselves.", "Some of these results are doubtful; see the notes after them."], "log10 of the calculated channels' forward rate per second at 200, 300 and 400 °C": {"ωB97M-V": [-10.5, -5.0, -1.2], "PBE0-D3(BJ)": [-9.6, -4.3, -0.5], "r²SCAN-D4": [-8.3, -3.2, 0.4], "ωB97M(2)": [-10.5, -5.0, -1.2], "CCSD(T)": [-10.8, -5.3, -1.4]}, "notes_on_the_results": {"doubts": ["The splitting of Al2(N(CH3)2)6 isn't counted as decomposition. In ωB97M-V, under 0.1% of the formula units in 10 Pa are single Al(N(CH3)2)3 at 100 °C, and 16.8% at 400 °C. The total lacks their reactions with each other, and the oligomers' own channels."]}}, "H2": {"fastest_at_400_°C": "H2 → 2 H", "log10 of a ceiling on the calculated channels' forward rate per second at 200, 300 and 400 °C": {"ωB97M-V": [-39.8, -31.6, -25.8], "PBE0-D3(BJ)": [-38.0, -30.1, -24.5], "r²SCAN-D4": [-39.4, -31.3, -25.6], "ωB97M(2)": [-39.8, -31.6, -25.8], "CCSD(T)": [-40.2, -31.9, -26.1]}}}}, "simulated_growth": {"about": "Simulated every 25 °C. Growth is the metal's atoms a nm² in the last cycle, and counts from 0.15. It's unlimited, as in chemical vapour deposition, if it's over 30 or if a dose of the precursor by itself still deposits over a quarter as much after 200 to 1,900 s of it, on the shared steps, which lack any traps or routes that this cycle's add. That deposit may then still be changing, by tenfold or more. What one reactant deposits otherwise is named at about that share, and etching is a net loss of the metal. Such rates assume an endless supply of gas. Self-limited growth needn't be saturated, since the cycle may clear the residues that stop a reactant by itself. A window is where growth is self-limited, the metal's share of the deposit is within 9 at.% of the film's, the precursor doesn't go on depositing with its residues, and no foreign solid is named. One is named only if it's favoured at the end of every dose (in unlimited growth, of the precursor's), among the elements and the incomplete set of compounds, nearly all binary, that were calculated. The face also has to hold over one atom a nm² of each of its foreign elements, even if only in whole ligands, so a solid may be favoured within a window too. Of several, the one that gains most for each of its atoms is named, though another may be more stable. Where the cycles swing, and no solid passes that test in all of them, one that passes it in over half of them is named. All four functionals put every checked deposition from a halide, a carbonyl or RuO4 too far uphill, by about half of its enthalpy's mean size, so a lack of growth, or etching, may be false even where they agree.", "doubt": "Any metal from the precursor by itself grows at this compound face's rates, though it would soon cover the face, so such growth may be false. As the precursor lands, a ligand already lets go of much of its hold on the metal, so its binding includes that, and its first barriers aren't those of the whole molecule. Whether a search finds such a form is partly chance, and can make similar precursors' binding differ by over 2 eV. The precursor's carbon has no sink in the model's main runs, so any that stays shuts the face, and limits the growth by assumption. A lack of deposition by the precursor alone, or a window's upper end, is therefore no sign that it's stable. In the other limit, if its carbon can also become graphite with no barrier, which may be too easy, the precursor alone still stops up to 650 °C in rev-vdW-DF2. Other residues, or fragments that don't reach bare C, can still shut the face, so that is no sign of stability either. Near or below the simulated amounts of Cu* and O*, DFT's layers rebuild the face or react, so their saturation is unsure, and a real face may go on reacting.", "rev-vdW-DF2": {"outcomes": {"50 to 75 °C": "no growth of CuAl2, with solid Al2O3 favoured", "100 to 125 °C": "no growth of CuAl2, with solid C favoured", "150 °C": "no growth of CuAl2, with solid Al2O3 favoured", "175 °C": "no growth of CuAl2, with solid C favoured", "200 to 300 °C": "no growth of CuAl2, with solid C favoured; the co-reactant by itself, from the clean face, goes on depositing its own metal", "325 to 525 °C": "no growth of CuAl2, with solid Al2O3 favoured; the co-reactant by itself, from the clean face, goes on depositing its own metal", "550 to 575 °C": "the cycles deposit an excess of the co-reactant's metal, off the film's composition, with solid Al2O3 favoured; the co-reactant by itself, from the clean face, goes on depositing its own metal", "600 to 625 °C": "unlimited growth, off the film's composition, with solid C favoured; the co-reactant by itself, from the clean face, goes on depositing its own metal", "650 °C": "unlimited growth, off the film's composition, with solid C favoured; a dose converts or removes nearly all of the main solid within reach, so the amounts may depend on that assumed depth; the co-reactant by itself, from the clean face, goes on depositing its own metal"}, "°C": [100, 150, 200, 250, 300, 350, 400], "Cu in a cycle": [0, 0, 0.0079, 0.0053, 0.024, 0, 0], "Al in a cycle": [-0.0088, -0.0078, -0.0052, 0, -0.011, 0, 0], "Cu from the precursor alone, with no sink for its carbon": [0, 0, 0, 0, 0, 0, 0], "Cu from the precursor alone, if its residues can form solids, and its carbon graphite, with no barrier": [0, 0, 0, 0, 0.013, 0.007, 0], "atoms from Al(N(CH3)2)3 alone, in one dose after a long exposure of the clean face": [0, 0, 0.28, 3.8, 34, 400, 3700], "still_changing_in_the_last_cycle": "100 to 125, 300 and 525 °C", "earlier_cycles_that_did_grow_where_the_last_doesn't,_if_ten_or_more": {"225 °C": 11, "250 °C": 10, "300 °C": 11}, "where_the_layer_swings_from_cycle_to_cycle_so_that_the_last_ones'_mean_is_given": "550 °C", "C left in broken ligands by its first dose": [11, 11, 11, 11, 11, 11, 11], "at_400_°C_where_the_cycles_give_no_growth": {"left_on_each_nm2": {"O*": 15}, "most_limiting_step": "The face is still slowly filling with O, of which the doses remove less than they bring."}}, "r²SCAN+rVV10": {"outcomes": {"50 to 150 °C": "no growth of CuAl2, with solid Al2O3 favoured", "175 to 200 °C": "no growth of CuAl2, with solid C favoured", "225 to 325 °C": "no growth of CuAl2, with solid C favoured; the co-reactant by itself, from the clean face, goes on depositing its own metal", "350 to 575 °C": "no growth of CuAl2, with solid Al2O3 favoured; the co-reactant by itself, from the clean face, goes on depositing its own metal", "600 to 625 °C": "growth, off the film's composition, with solid Al2O3 favoured; the co-reactant by itself, from the clean face, goes on depositing its own metal", "650 °C": "the cycles deposit an excess of the co-reactant's metal, off the film's composition, with solid Al2O3 favoured; the co-reactant by itself, from the clean face, goes on depositing its own metal"}, "°C": [100, 150, 200, 250, 300, 350, 400], "Cu in a cycle": [0.0058, 0, 0.12, 0.0067, 0.031, 0, 0], "Al in a cycle": [-0.0062, 0, -0.029, 0, 0, 0, 0], "Cu from the precursor alone, with no sink for its carbon": [0, 0, 0, 0, 0, 0, 0], "Cu from the precursor alone, if its residues can form solids, and its carbon graphite, with no barrier": [0, 0, 0, 0, 0.0055, 0.015, 0], "atoms from Al(N(CH3)2)3 alone, in one dose after a long exposure of the clean face": [0, 0, 0.059, 1.9, 24, 270, 2300], "still_changing_in_the_last_cycle": "200 and 325 °C", "earlier_cycles_that_did_grow_where_the_last_doesn't,_if_ten_or_more": {"300 °C": 10, "325 °C": 17, "375 °C": 11}, "C left in broken ligands by its first dose": [11, 11, 11, 12, 12, 11, 11], "at_400_°C_where_the_cycles_give_no_growth": {"left_on_each_nm2": {"O*": 15}, "most_limiting_step": "Cu(P(CH3)3)(acac)* → Cu(P(CH3)3)* + acac*, in the dose and purge of Cu(P(CH3)3)(acac). Its barrier on the bare face is 0.00 eV. Made ten times faster both ways, it raises the growth a few cycles later from 0.0014 to 0.0034, the most of 14 tried that pile up no residue. Over the last 20 of 200 more cycles the mean growth is 0.0011 with that haste, and 0.00072 without."}}, "optB88-vdW": {"°C": [100, 150, 200, 250, 300, 350, 400], "Cu in a cycle": [0, 0.0054, 0.0068, 0.0051, 0.018, 0, 0], "Al in a cycle": [0, -0.0067, -0.013, 0, -0.0094, 0, 0], "Cu from the precursor alone, with no sink for its carbon": [0, 0, 0, 0, 0, 0, 0], "Cu from the precursor alone, if its residues can form solids, and its carbon graphite, with no barrier": [0, 0, 0, 0, 0.0096, 0, 0], "atoms from Al(N(CH3)2)3 alone, in one dose after a long exposure of the clean face": [0, 0, 0.15], "still_changing_in_the_last_cycle": "300 and 550 °C", "earlier_cycles_that_did_grow_where_the_last_doesn't,_if_ten_or_more": {"250 °C": 10, "275 °C": 10, "325 °C": 10}, "C left in broken ligands by its first dose": [11, 11, 11, 11, 11, 11, 8.9], "at_400_°C_where_the_cycles_give_no_growth": {"most_limiting_step": "The face is still slowly filling with O, of which the doses remove less than they bring."}}, "RPBE": {"outcomes": {"50 °C": "no growth of CuAl2", "75 to 325 °C": "no growth of CuAl2, with solid C favoured", "350 °C": "no growth of CuAl2, with solid Al2O3 favoured", "375 to 500 °C": "no growth of CuAl2, with solid Al2O3 favoured; the co-reactant by itself, from the clean face, goes on depositing its own metal", "525 to 550 °C": "the cycles deposit an excess of the co-reactant's metal, with solid Al2O3 favoured; the co-reactant by itself, from the clean face, goes on depositing its own metal", "575 to 650 °C": "unlimited growth, off the film's composition, with solid Al2O3 favoured; the co-reactant by itself, from the clean face, goes on depositing its own metal"}, "°C": [100, 150, 200, 250, 300, 350, 400], "Cu in a cycle": [0, 0, 0, 0, 0, 0, 0], "Al in a cycle": [0, 0, 0, 0, 0, 0, 0], "Cu from the precursor alone, with no sink for its carbon": [0, 0, 0, 0, 0, 0.016, 0.011], "Cu from the precursor alone, if its residues can form solids, and its carbon graphite, with no barrier": [0, 0, 0, 0, 0, 0.019, 0.01], "atoms from Al(N(CH3)2)3 alone, in one dose after a long exposure of the clean face": [0, 0, 0, 0, 0, 0.063, 1.2], "earlier_cycles_that_did_grow_where_the_last_doesn't,_if_ten_or_more": {"50 °C": 11, "75 °C": 10, "100 °C": 17}, "C left in broken ligands by its first dose": [1.5, 11, 11, 11, 11, 11, 8.9], "at_400_°C_where_the_cycles_give_no_growth": {"left_on_each_nm2": {"Cu*": 4.5, "Al*": 2.1}, "most_limiting_step": "None was confirmed. Making Cu(P(CH3)3)(acac)* → Cu(P(CH3)3)* + acac* ten times faster both ways raises the growth a few cycles later from 0.00017 to 0.0014, the most of 20 tried that pile up no residue, but that gain fades. Over the last 20 of 200 more cycles the mean growth is 0.00014 with that haste, and 5e-05 without. No other step was followed so long."}}, "rev-vdW-DF2, if every adsorbate crowds every other": {"50 to 200 °C": "no growth of CuAl2, with solid Al2O3 favoured", "225 to 300 °C": "no growth of CuAl2, with solid C favoured", "325 to 350 °C": "no growth of CuAl2, with solid Al2O3 favoured", "375 °C": "no growth of CuAl2, with solid C favoured", "400 to 425 °C": "no growth of CuAl2, with solid Al2O3 favoured", "450 to 625 °C": "no growth of CuAl2, with solid Al2O3 favoured; the co-reactant by itself, from the clean face, goes on depositing its own metal", "650 °C": "unlimited growth, off the film's composition, with solid Al2O3 favoured; the co-reactant by itself, from the clean face, goes on depositing its own metal"}}, "one_simulated_cycle": {"about": "Cycle 100 of rev-vdW-DF2's simulation at 400 °C, on each nm². Only the largest amounts are given.", "doses": [{"dose": "Cu(P(CH3)3)(acac)", "gases_given_off_less_taken_up": {}, "left_after_its_purge": {"O*": 15, "Cu*": 6.5}, "change_in_solids": {}}, {"dose": "Al(N(CH3)2)3", "gases_given_off_less_taken_up": {"Al(N(CH3)2)3(g)": 1.0, "[Al(N(CH3)2)3]2(g)": -0.51}, "left_after_its_purge": {"O*": 15, "Cu*": 6.5}, "change_in_solids": {}}, {"dose": "H2", "gases_given_off_less_taken_up": {}, "left_after_its_purge": {"O*": 15, "Cu*": 6.5}, "change_in_solids": {}}]}, "simulated_window_up_to_400_°C": {"rev-vdW-DF2": "none", "r²SCAN+rVV10": "none", "optB88-vdW": "none", "RPBE": "none", "agreement": "No functional has one.", "rev-vdW-DF2, if every adsorbate crowds every other": "none"}}